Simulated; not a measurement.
{"formula": "SrYSb", "space_group": "I4/mmm", "property": "plasma frequency and Fermi velocity", "method": {"name": "r²SCAN+rVV10", "program": "The DFT code and BoltzTraP2 26.3.1", "known_error": "In our tests on 28 metals, its plasma frequencies missed the measured ones by 13% in the median and were mostly too high, most of all in the magnets Fe and FeSn, at 1.7 and 2.6 times the measured."}, "notes": ["BoltzTraP2 interpolated the bands from 264 irreducible k-points. The sums over the Fermi surface are at 300 K, without spin–orbit coupling. The plasma frequency is Drude's, unscreened. All electrons are taken to have one mean free path λ, which isn't calculated. Correlations that make electrons heavier are left out.", "These are the figures of the magnetic order that is given, and can change much with that order.", "The remaining notes are on the crystal's structure and ground state.", "r²SCAN+rVV10 can give a metal moments that are too large, or that the real one lacks, and can choose the wrong order."], "caution": "The crystal's structure or ground state is in some doubt; see the notes after the results.", "values": {"plasma_frequency_eV": 2.53, "rms_fermi_velocity_1e5_m_per_s": 3.74, "resistivity_times_mean_free_path_1e-16_ohm_m2": 32.3, "lowest_plasma_frequency_eV": 1.06, "highest_plasma_frequency_eV": 3.0, "resistivity_times_mean_free_path_along_best_axis_1e-16_ohm_m2": 23.5, "resistivity_times_mean_free_path_along_worst_axis_1e-16_ohm_m2": 129, "spin_polarisation_of_current_percent": 43}, "structure": {"cell": {"a": 4.805, "c": 17.223}, "sites": [["Sr", "4e", 0, 0, 0.1748], ["Y", "4c", 0, 0.5, 0], ["Sb", "4e", 0, 0, 0.3724]], "relaxed_in": "r²SCAN+rVV10", "starting_structure": "a calculated one from the Alexandria database"}, "ground_state": {"method": "r²SCAN+rVV10", "program": "dft", "energy_above_hull_meV_per_atom": 29, "magnetic_order": "ferromagnetic", "kind_of_order_is_decided_in_this_method": false}, "notes_on_the_results": {"notes": ["The plasma frequency is 3.00 eV in the ab plane and 1.06 along c, with a root mean square of 2.53.", "The resistivity times λ is 23.5 × 10⁻¹⁶ Ω m² in the ab plane and 129 along c, with a harmonic mean of 32.3.", "The mean plasma frequency is 2.14 eV for the majority spin and 1.35 eV for the minority spin, which add in squares. In these sums the two spins have 0.43 and 0.15 states per eV and atom, with root-mean-square velocities of 3.68 and 3.89 × 10⁵ m/s. With one relaxation time, the current's spin polarisation is 43%, in favour of the majority spin.", "The remaining notes are on the crystal's structure and ground state.", "The magnetic order is undecided, since the lowest states are too close to rank with confidence."]}, "run_times": {"this_property": ["r²SCAN+rVV10 single point with band energies, 5 runs (6 atoms, 400 k-points, spin-polarised): from 9 s (bands at 46 k-points) to 29 s (bands at 264 k-points) on 16 vCPUs, summing to 91 s.", "BoltzTraP2, band interpolation and Boltzmann transport, 3 runs (6 atoms): from 3 s (9 bands, 46 irreducible k-points) to 5 s (10 bands, 264 irreducible k-points) on 4 vCPUs (AMD EPYC), summing to 11 s.", "Together these used 25 vCPU-minutes."]}}